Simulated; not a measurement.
{"formula": "Co3Ti(PO4)4", "space_group": "Pm", "property": "spontaneous polarisation and its reversal", "method": {"name": "r²SCAN+U (U = 2.3 eV on Co and 1.4 eV on Ti), with a search for a non-polar structure from which the Berry phase could be followed, at 0 K", "program": "The DFT code, with our own scripts for that search", "known_error": "The error of these figures isn't known, since our tests against measurement counted no such run."}, "notes": ["Of two far references that were found, DFT was given only the one that a learned potential, PET-OMat, chose after relaxing each itself. No value here is the potential's.", "References were sought only in the cell of the crystal's magnetic order. An antipolar order that needs a larger cell wasn't tried, and could lie far lower, even below the crystal.", "The search can miss a real ferroelectric, as in our tests it did NaNO₂, which reverses by turning its groups.", "The remaining notes are on the crystal's structure and ground state.", "In our tests on oxides, the gap in r²SCAN with a U missed measured ones by 0.5 eV on average, and was about as often too wide as too narrow.", "r²SCAN+U can choose the wrong magnetic order, or give one to a crystal that really has none."], "caution": "Some of these results are doubtful; see the notes after them.", "structure": {"cell": {"a": 4.798, "b": 5.805, "c": 9.795, "beta": 91.22}, "sites": [["Co", "1a", 0, 0, 0], ["Co", "1a", 0.4038, 0, 0.4971], ["Co", "1b", 0.5221, 0.5, 0.0486], ["Ti", "1b", 0.9136, 0.5, 0.5501], ["P", "1a", 0.5546, 0, 0.1781], ["P", "1a", 0.8836, 0, 0.6831], ["P", "1b", 0.0693, 0.5, 0.8716], ["P", "1b", 0.3316, 0.5, 0.3665], ["O", "1a", 0.1921, 0, 0.6672], ["O", "1a", 0.2395, 0, 0.1509], ["O", "1a", 0.6189, 0, 0.3279], ["O", "1a", 0.8075, 0, 0.8348], ["O", "1b", 0.1216, 0.5, 0.7163], ["O", "1b", 0.2897, 0.5, 0.2143], ["O", "1b", 0.6406, 0.5, 0.4069], ["O", "1b", 0.7571, 0.5, 0.8896], ["O", "2c", 0.1791, 0.299, 0.4408], ["O", "2c", 0.2217, 0.2943, 0.9415], ["O", "2c", 0.6986, 0.207, 0.1031], ["O", "2c", 0.7378, 0.2098, 0.6097]], "relaxed_in": "r²SCAN+U (U = 2.3 eV on Co and 1.4 eV on Ti)", "starting_structure": "a calculated one from the Alexandria database"}, "values": {"spontaneous_polarisation_μC_per_cm2": null, "switching_barrier_upper_bound_meV_per_atom": null, "polar_well_depth_upper_bound_meV_per_atom": null, "ideal_switching_field_upper_bound_MV_per_cm": null}, "ground_state": {"method": "r²SCAN+U", "program": "dft", "energy_above_hull_meV_per_atom": 47, "magnetic_order": "antiferromagnetic", "kind_of_order_is_decided_in_this_method": false}, "notes_on_the_results": {"notes": ["Those differ slightly, which adds to the error of any difference between the runs, and can by itself fail a check.", "This run failed a check, so its figures are only in these notes, as calculated, and aren't given as values. The non-polar structure that was found is so distant that, without a firm path to it, it says little of the polar well.", "No polarisation or barrier is given. The reference is a non-polar structure halfway to the reversed crystal, but a point on the way to it couldn't be calculated. Each atom is taken straight to a nearby place of its kind in the reversed copy, so routes on which a group turns far, and most on which layers slide, aren't tried.", "Relaxed with its symmetry held, the reference has space group C2/m, and came out 85.6 meV per atom above the crystal.", "With its own axes and origin, it has a = 9.384 Å, b = 6.288 Å, c = 9.182 Å and beta = 102.39°, with Co at 2a (0, 0, 0), Co at 4h (0, 0.2524, 0.5), Ti at 2b (0, 0.5, 0), P at 4i (0.294, 0, 0.666), P at 4i (0.3326, 0, 0.1884), O at 4i (0.1253, 0, 0.6047), O at 4i (0.1697, 0, 0.148), O at 4i (0.3258, 0, 0.8363), O at 4i (0.3876, 0, 0.3577), O at 8j (0.0987, 0.3098, 0.8856) and O at 8j (0.1396, 0.2983, 0.3873).", "This reference did relax, but we give no depth for the polar well where a calculation on its route failed or is in doubt.", "The search found only far references, which take a large shear, or a shift of over 1.2 Å for some atom or 0.56 Å as a root mean square. A real crystal may well not switch by so long a route.", "With a U this crystal's electrons have several states, which weren't searched again in the reference. That could therefore lie lower, so its energy, the well's depth and the field aren't given as values. Where a reference slides back into the crystal, it is relaxed again from a symmetric filling of the orbitals, which can leave it tens of meV per atom too high.", "The remaining notes are on the crystal's structure and ground state.", "Against the structure on which the magnetic orders were first compared, the lowest one's relaxation strains the crystal by up to 1.2% and shifts atoms by up to 0.08 Å."]}, "run_times": {"this_property": ["The learned potential PET-OMat, screening of polarisation-switching paths (48 atoms, 2 paths): 51 s on 4 vCPUs (AMD EPYC).", "r²SCAN+U relaxation, 2 runs (48 atoms, spin-polarised): 61 s (40 k-points, 2 steps) and 4.8 min (36 k-points, 24 steps) on 16 vCPUs (AMD EPYC).", "r²SCAN+U single point (48 atoms, 72 k-points, spin-polarised): 1.8 min on 16 vCPUs (AMD EPYC).", "r²SCAN+U single point with band energies, 2 runs (48 atoms, 72 k-points, spin-polarised): 1.9 min (bands at 36 k-points) and 2.5 min (bands at 86 k-points) on 16 vCPUs (AMD EPYC).", "r²SCAN+U single point with Berry-phase polarisation, 4 runs (48 atoms, 60 k-points, spin-polarised): 2.2 to 7.2 min each on 16 vCPUs (Intel Xeon), summing to 16 min.", "r²SCAN+U single point with Berry-phase polarisation, 2 runs (48 atoms, 60 k-points, spin-polarised): 19 to 29 min each on 16 vCPUs (Intel Xeon).", "r²SCAN+U single point with Berry-phase polarisation, with its SCF unconverged, 3 runs (48 atoms, 60 k-points, spin-polarised): 4.7 to 23 min each on 16 vCPUs, summing to 49 min.", "Together these used 33 vCPU-hours."]}}